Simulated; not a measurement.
{"step": "SiF3I* → SiF2I* + F*", "face": "tetragonal MoSi₂(110)", "about": "Part of a network of reactions for the thermal atomic layer deposition of MoSi2 on itself. The slab was cut from the crystal at rev-vdW-DF2's lattice (a = 3.215, c = 7.867 Å), and is 6.8 Å thick, with its lowest 50% of atoms held and Mo and Si outermost. In rev-vdW-DF2 its surface energy is 8% above that of the lowest face that was tried, (112), at chemical potentials midway between those of the film's equilibria with its two neighbouring solids. In rev-vdW-DF2's tests of this slab with Cl, CO and an adatom, a finer k-mesh than the energies' moved an energy of adsorption by up to 0.005 eV (0.2%), a wider cell (where the site was the same) by 0.007 eV (0.3%), and more held layers by 0.04 eV (2.1%), where the percentages are of those energies' mean size. The film is taken to be this form of the crystal, though it may grow in another, or be amorphous.", "method": "Plane-wave PAW DFT in our DFT code. rev-vdW-DF2 made the structures and vibrations, from starts that learned potentials proposed, and r²SCAN+rVV10, optB88-vdW and RPBE are single points on those structures. optB88-vdW is close kin to rev-vdW-DF2, so their agreement shows little, and RPBE has no dispersion, so it binds large fragments too weakly. A star marks what is adsorbed. Each fragment is alone in its cell on a clean face, where a film that grows is crowded and rough. Energies are electronic, with no zero-point energy unless they say so. The slab is Mo28Si56, with its lowest 42 atoms held, in a cell of 1.25 nm² by 25 Å, with a dipole correction. Its k-mesh is 2×2 shifted for structures and 3×3 for energies, which are extrapolated from a Gaussian smearing of 0.2 eV. Each energy had a search for lower electronic states. rev-vdW-DF2's also tested for a magnet, and the other methods have spin only where it found one. Wavenumbers are with the slab held still, so by the reduced mass the stretch of a bond to one of its atoms is too low, by up to about half where that atom is much the lighter. Reactants and products are each at their lowest found, and apart, from runs that aren't among those timed here. For a metal complex that any cycle doses, a whole silane, H2, O2, O3 and N2O, that is only among the forms in which it lands from the gas. Free molecules and solids were relaxed in rev-vdW-DF2 too, in cells and meshes of their own, and each method has one cutoff for them and the slab. Atoms count as bonded within 1.22 times the sum of their covalent radii plus 0.1 Å, and hollows of different stacking aren't told apart.", "search": "The learned potential PET-MAD began 36 scans and 80 guesses with the bonds half made, and refined the lowest. Another learned potential climbed from 32 copies of the lowest tops. DFT tried 1 of the lowest paths, and a lower one may exist. Moves between sites and conformers are taken to be faster than the step. One calculator jumped between all these structures, which is the likely cause of any warning on its trajectory's energy.", "known_errors": ["Against 15 barriers of small molecules on Ru, Rh, Ir and NiAl, derived from measurements (three are those of functionals that match molecular beams, one of them RPBE), the mean absolute error was 0.41 eV (46% of the mean size) in rev-vdW-DF2, 0.50 (55%) in r²SCAN+rVV10, 0.35 (39%) in optB88-vdW and 0.16 (18%) in RPBE. On average rev-vdW-DF2 put the 7 from the gas 0.56 eV (77%) too low, the 5 splittings on the surface 0.29 eV (31%) too low and the 3 recombinations 0.28 eV (22%) too high. In rev-vdW-DF2, 29 differences between them of over 0.2 eV (0.87 on average) were 58% off, and 86% had the right sign. So rev-vdW-DF2 missed our pass mark (0.2 eV and 25%, with differences under 50% off and 85% right in sign). RPBE met it. Trends between faces are barely tested. No measured case had a halogen, a precursor or a large ligand, or was on Mo or a silicide.", "A random 162 steps were searched again on PET-MAD alone, about three times as hard and from another seed. In rev-vdW-DF2 its top was over 0.1 eV lower (about 14% of a typical barrier) in 24, and that much higher in 11. Only 10 of the lower ones were converged saddles that lead to the products, and those were at most 0.5 eV lower.", "As a test of the program alone, VASP made r²SCAN+rVV10 single points on the same structures for 1099 steps of smaller fragments without spin. Its barriers differed from our DFT code's by a mean 0.004 eV (0.6% of their mean size), and by at most 0.03."], "outcome": "On the lowest proposed path DFT couldn't converge this step's saddle, so the barrier is only an estimate, which may be too high or too low. The top is no stationary point: DFT relaxed it with its reacting coordinates held where PET-MAD's path was highest, and with springs on any other bond within the adsorbate that was about to part. Its distances from the slab were held too, as a first relaxation slid away from that point or was otherwise unsound. ", "reaction_energy_eV": {"rev-vdW-DF2": -0.97, "r²SCAN+rVV10": -0.82, "optB88-vdW": -0.95, "RPBE": -0.74, "range": "0.23 eV, 26% of their mean size (0.15 eV without RPBE)", "signs": "agree"}, "in_rev-vdW-DF2": {"apart": {"SiF3I*": "I to 1 Mo", "F*": "F to 1 Mo", "SiF2I*": "Si to 1 Mo; I to 1 Mo"}, "at_the_top": {"bonds_to_the_slab_Å": {"F1–Mo(s)": [2.05], "Si2–Si(s)": [2.32], "Si2–Mo(s)": [3.05], "I5–Mo(s)": [2.89]}, "own_bonds_Å": {"Si2–F3": 1.65, "Si2–F4": 1.6, "Si2–I5": 2.64}, "bader_charge_e": -1.16, "bader_charges_e": {"F1": -0.71, "Si2": 1.61, "F3": -0.87, "F4": -0.84, "I5": -0.34}, "work_function_eV": {"clean": 4.45, "with_it": 4.84}, "d_band_centre_of_the_bonded_atoms_when_clean_eV": -0.11, "largest_move_of_a_slab_atom_Å": 0.13, "wavenumbers_cm-1": "129i 29 47 61 89 91 117 122 139 167 305 352 412 721 856", "structure_Å": "F1 0.00 0.00 1.75; Si2 -2.38 2.17 2.31; F3 -3.88 2.84 2.47; F4 -2.40 1.08 3.48; I5 -0.48 3.92 2.81; Mo(s) -0.79 -0.64 -0.03; Si(s) -1.71 1.86 0.11; Mo(s) -4.28 2.40 -0.07; Mo(s) 0.03 3.86 -0.04"}}, "notes": ["SiF3I* is taken as it lands from the gas, with no full bond from its Si to the slab. A form with one may be much lower, and may be the one in which it lands on another face."], "run_times": ["a search for a fragment's poses with the learned potential PET-MAD (89 atoms): 1,073 s on 16 vCPUs (Intel Xeon).", "a search for a step's saddles with the learned potential PET-MAD (89 atoms): 3,519 s on 16 vCPUs (Intel Xeon).", "rev-vdW-DF2 search for a saddle and its ends in our DFT code, with the learned potential PET-MAD choosing the steps (89 atoms): 6,679 s on 16 vCPUs (Intel Xeon).", "rev-vdW-DF2 relaxation of a slab in our DFT code (84 atoms): 23 s on 16 vCPUs (AMD EPYC).", "rev-vdW-DF2 single point on a slab in our DFT code, with a search for lower electronic states, 3 runs (84 to 89 atoms): 23 to 500 s each on 16 vCPUs (AMD EPYC, Intel Xeon).", "r²SCAN+rVV10 single point on a slab in our DFT code, with a search for lower electronic states, 2 runs (84 to 89 atoms): 89 to 135 s each on 16 vCPUs (AMD EPYC).", "optB88-vdW single point on a slab in our DFT code, with a search for lower electronic states, 2 runs (84 to 89 atoms): 34 to 80 s each on 16 vCPUs (AMD EPYC, Intel Xeon).", "RPBE single point on a slab in our DFT code, with a search for lower electronic states, 2 runs (84 to 89 atoms): 37 to 106 s each on 16 vCPUs (AMD EPYC, Intel Xeon).", "searches for saddles and their ends with a learned potential, and not DFT (89 atoms): 16 s on one shared H100.", "rev-vdW-DF2 relaxation of a held top in our DFT code, with the learned potential PET-MAD choosing the steps (89 atoms): 69 s on 16 vCPUs (Intel Xeon).", "rev-vdW-DF2 force constants of an adsorbate by finite differences in our DFT code (89 atoms): 556 s on 16 vCPUs (Intel Xeon)."]}